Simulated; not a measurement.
{"formula": "CaAg2GeSe4", "space_group": "Pmn2_1", "property": "Bader charges", "method": {"name": "r²SCAN+rVV10, with Bader's analysis of the density", "program": "our DFT code", "known_error": "In our tests on over 100 crystals, our DFT code's and VASP's mean charges of an element differed by 0.01 e in the median, and by about 0.3 e at most, in perchlorates, where our DFT code's match a calculation with all the electrons."}, "notes": ["A Bader charge is not an oxidation state: in a salt it's usually smaller, and in an alloy it also counts how the atoms share the space.", "Our own script averages the atoms' charges, and gives any maximum of the density on a bond between two like atoms of a non-metal or metalloid to those atoms.", "The remaining notes are on the crystal's structure and ground state.", "r²SCAN+rVV10 puts Cu's and Ag's filled d levels too high, so such a compound's gap is typically 0.6 to 1.1 eV too narrow, and can close."], "values": {"mean_charges_e": {"Ag": 0.29, "Ca": 1.53, "Ge": 1.07, "Se": -0.79}, "mean_basin_volumes_Å3": {"Ag": 24.0, "Ca": 16.2, "Ge": 15.6, "Se": 33.8}}, "structure": {"cell": {"a": 8.954, "b": 7.147, "c": 6.725}, "sites": [["Ag", "4b", 0.2394, 0.2105, 0], ["Ca", "2a", 0, 0.3252, 0.442], ["Ge", "2a", 0, 0.6926, 0.988], ["Se", "2a", 0, 0.3779, 0.8753], ["Se", "2a", 0, 0.7106, 0.3391], ["Se", "4b", 0.215, 0.8502, 0.8775]], "relaxed_in": "r²SCAN+rVV10", "starting_structure": "a calculated one from the Alexandria database"}, "ground_state": {"method": "r²SCAN+rVV10", "program": "our DFT code", "energy_above_hull_meV_per_atom": 79, "magnetic_order": "none"}, "run_times": {"this_property": ["Our DFT code, r²SCAN+rVV10 single point with Bader charges (16 atoms, 96 k-points): 20 s on 16 vCPUs (Intel Xeon)."]}}